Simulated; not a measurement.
{"series": "On amorphous HfF₄, a reagent hands one Cl to one Hf atom, and leaves with one of the surface's halogen atoms", "what_changes": "the reagent", "about": "These values are gathered from the members' own records, and the series may have further members that aren't given here. A pair of members is compared in the methods that have both. The methods disagree on it if two put it in opposite orders, each by more than any stated margin, and it's otherwise too close to tell if one is within that margin. Signs are counted likewise. A percentage is null where the mean size is within the margin. Agreement between methods doesn't show that they're right.", "quantities": [{"quantity": "the barrier from the lowest earlier minimum on the surface to the saddle, in eV"}, {"quantity": "the largest rise on the whole way from the reactants to the products, any desorption included, in eV", "methods_and_checks": ["A model of a step in thermal atomic layer etching. Materials and reagents are varied systematically, so this pair needn't be a known or workable etch. A star marks what is bound to the surface. Each gas is the one written molecule, though some would condense or form dimers, as those of Al and Ga do strongly. Plane-wave PAW DFT on slabs in the DFT code, with no zero-point terms. A learned potential proposed the structures, r²SCAN+rVV10 converged them, and any other method is a single point on those. This sort missed our check against the temperatures at which chlorosilanes begin to exchange Cl for F on fluoride powders, which tests only an order. Over 14 cases, the path's highest point over the free reagent in r²SCAN+rVV10 put 16 of 22 like pairs (73%) in the measured order, where the mark was 75% and chance gives 50%. No other reagent or sort of surface was tested. Si(CH₃)₄, which doesn't react, lay above SiCl₄ on 5 of the 5 fluorides that have both values, where the mark was 5 of 6. No single step's measured barrier was found. RPBE has no dispersion term, so can put a state that dispersion binds, as it does a large adsorbed molecule, far too high. The methods' agreement is therefore also counted without it. A search with twice the effort and another seed led DFT to a highest saddle or a product over 0.1 eV lower in 8 of 28 repeated cases (by up to 1.19 eV), and to another sort of outcome in 3. On bare oxides alone, it found a lower one in 4 of 7. "], "members": [{"member": "AlCl(CH₃)₂", "note": "F* + AlCl(CH₃)₂ → Cl* + AlF(CH₃)₂. Al goes to a terminal F of the same Hf atom. In r²SCAN+rVV10 it is the leaving molecule's desorption (with any later settling of the surface), after the exchange, from the most strongly bound state that was found, into which no path was calculated. Along the path alone it's 1.81 eV. No saddle was found on its path. Its own record lists a doubt.", "r²SCAN+rVV10": 2.03, "HSE06-D3(BJ)": 1.88, "rev-vdW-DF2": 1.61, "RPBE": 0.8, "ωB97M-V": 2.01}, {"member": "AlCl₂(CH₃)", "note": "F* + AlCl₂(CH₃) → Cl* + AlFCl(CH₃). Al goes to a terminal F of the same Hf atom. The Al–F bond is already made at the path's start, and its forming may have a barrier. In r²SCAN+rVV10 this path's own products lie 1.8 eV above the saddle. Its path's highest saddle is another motion's. In r²SCAN+rVV10 it is the leaving molecule's desorption (with any later settling of the surface), after the exchange, from the most strongly bound state that a separate search found, into which no path was calculated. Along the path alone it's 1.82 eV. Its own record lists a doubt.", "r²SCAN+rVV10": 2.15, "HSE06-D3(BJ)": 1.97, "rev-vdW-DF2": 1.68, "RPBE": 0.84, "ωB97M-V": 2.14}, {"member": "BCl₃", "note": "F* + BCl₃ → Cl* + BFCl₂. B goes to a terminal F of the same Hf atom. Another pose relaxed to a reacted state, so there may be an easier way. In r²SCAN+rVV10 it is the leaving molecule's desorption (with any later settling of the surface), after the exchange, from the most strongly bound state that was found, into which no path was calculated. Along the path alone it's 0.32 eV. Its own record lists a doubt.", "r²SCAN+rVV10": 0.81, "HSE06-D3(BJ)": 0.68, "rev-vdW-DF2": 0.52, "RPBE": 0.66, "ωB97M-V": 0.76}, {"member": "CCl₄", "note": "F* + CCl₄ → Cl* + CFCl₃. C goes to a terminal F of the same Hf atom. On its way CCl₃ is held as a cation, with a Bader charge of +0.8. Its own record lists a doubt. Its saddle is very loose, or another motion's.", "r²SCAN+rVV10": 0.48, "HSE06-D3(BJ)": 0.71, "rev-vdW-DF2": 0.54, "RPBE": 1.15, "ωB97M-V": 0.73}, {"member": "HCl", "note": "F* + HCl → Cl* + HF. H goes to a terminal F of the same Hf atom. In r²SCAN+rVV10 this path's own products lie 0.5 eV above the saddle. Its own record lists a doubt. ", "HSE06-D3(BJ)": 0.55, "rev-vdW-DF2": 0.59, "RPBE": 0.34, "ωB97M-V": 0.68}, {"member": "SOCl₂", "note": "F* + SOCl₂ → Cl* + SOFCl. S goes to a terminal F of the same Hf atom. In r²SCAN+rVV10 this path's own products lie 0.3 eV above the saddle. Its own record lists a doubt. It counts from the gas bound at another site.", "r²SCAN+rVV10": 1.08, "HSE06-D3(BJ)": 1.08, "rev-vdW-DF2": 1.01, "RPBE": 1.19, "ωB97M-V": 1.08}, {"member": "SiCl(CH₃)₃", "note": "F* + SiCl(CH₃)₃ → Cl* + SiF(CH₃)₃. Si goes to a terminal F of the same Hf atom. Its own record lists a doubt.", "r²SCAN+rVV10": 0.99, "HSE06-D3(BJ)": 0.94, "rev-vdW-DF2": 0.76, "RPBE": 0.84, "ωB97M-V": 1.02}, {"member": "SiCl₂(CH₃)₂", "note": "F* + SiCl₂(CH₃)₂ → Cl* + SiFCl(CH₃)₂. Si goes to a terminal F of the same Hf atom. In r²SCAN+rVV10 it is the leaving molecule's desorption (with any later settling of the surface), after the exchange, from the most strongly bound state that a separate search found, into which no path was calculated. Along the path alone it's 0.75 eV. Its own record lists a doubt.", "r²SCAN+rVV10": 0.96, "HSE06-D3(BJ)": 0.99, "rev-vdW-DF2": 0.85, "RPBE": 0.95, "ωB97M-V": 0.97}, {"member": "SiCl₃(CH₃)", "note": "F* + SiCl₃(CH₃) → Cl* + SiFCl₂(CH₃). Si goes to a terminal F of the same Hf atom. Its own record lists a doubt.", "r²SCAN+rVV10": 0.61, "HSE06-D3(BJ)": 0.61, "rev-vdW-DF2": 0.58, "RPBE": 1.07, "ωB97M-V": 0.62}, {"member": "SiCl₄", "note": "F* + SiCl₄ → Cl* + SiFCl₃. Si goes to a terminal F of the same Hf atom. Its own record lists a doubt.", "r²SCAN+rVV10": 0.61, "HSE06-D3(BJ)": 0.72, "rev-vdW-DF2": 0.71, "RPBE": 1.35, "ωB97M-V": 0.66}, {"member": "SiHCl(CH₃)₂", "note": "F* + SiHCl(CH₃)₂ → Cl* + SiHF(CH₃)₂. Si goes to a terminal F of the same Hf atom. Its own record lists a doubt.", "r²SCAN+rVV10": 0.86, "HSE06-D3(BJ)": 0.79, "rev-vdW-DF2": 0.64, "RPBE": 0.75, "ωB97M-V": 0.9}, {"member": "SnCl₄", "note": "F* + SnCl₄ → Cl* + SnFCl₃. Sn goes to a terminal F of the same Hf atom. The Sn–F bond is already made at the path's start, and its forming may have a barrier. In r²SCAN+rVV10 this path's own products lie 1.0 eV above the saddle. Its own record lists a doubt.", "r²SCAN+rVV10": 1.38, "HSE06-D3(BJ)": 1.28, "rev-vdW-DF2": 1.08, "RPBE": 0.78, "ωB97M-V": 1.39}, {"member": "TiCl₄", "note": "F* + TiCl₄ → Cl* + TiFCl₃. Ti goes to a terminal F of the same Hf atom. The Ti–F bond is already made at the path's start, and its forming may have a barrier. In r²SCAN+rVV10 this path's own products lie 0.7 eV above the saddle. In r²SCAN+rVV10 it is the leaving molecule's desorption (with any later settling of the surface), after the exchange, from the most strongly bound state that a separate search found, into which no path was calculated. Along the path alone it's 0.89 eV. Its own record lists a doubt.", "r²SCAN+rVV10": 1.07, "HSE06-D3(BJ)": 0.93, "rev-vdW-DF2": 0.65, "RPBE": 0.54, "ωB97M-V": 1.07}]}, {"quantity": "the saddle's energy from the gas, in eV", "methods_and_checks": ["A model of a step in thermal atomic layer etching. Materials and reagents are varied systematically, so this pair needn't be a known or workable etch. A star marks what is bound to the surface. Each gas is the one written molecule, though some would condense or form dimers, as those of Al and Ga do strongly. Plane-wave PAW DFT on slabs in the DFT code, with no zero-point terms. A learned potential proposed the structures, r²SCAN+rVV10 converged them, and any other method is a single point on those. This sort missed our check against the temperatures at which chlorosilanes begin to exchange Cl for F on fluoride powders, which tests only an order. Over 14 cases, the path's highest point over the free reagent in r²SCAN+rVV10 put 16 of 22 like pairs (73%) in the measured order, where the mark was 75% and chance gives 50%. No other reagent or sort of surface was tested. Si(CH₃)₄, which doesn't react, lay above SiCl₄ on 5 of the 5 fluorides that have both values, where the mark was 5 of 6. No single step's measured barrier was found. RPBE has no dispersion term, so can put a state that dispersion binds, as it does a large adsorbed molecule, far too high. The methods' agreement is therefore also counted without it. A search with twice the effort and another seed led DFT to a highest saddle or a product over 0.1 eV lower in 8 of 28 repeated cases (by up to 1.19 eV), and to another sort of outcome in 3. On bare oxides alone, it found a lower one in 4 of 7. "], "members": [{"member": "AlCl(CH₃)₂", "note": "F* + AlCl(CH₃)₂ → Cl* + AlF(CH₃)₂. Al goes to a terminal F of the same Hf atom. A path with no barrier was found."}, {"member": "AlCl₂(CH₃)", "note": "F* + AlCl₂(CH₃) → Cl* + AlFCl(CH₃). Al goes to a terminal F of the same Hf atom. The Al–F bond is already made at the path's start, and its forming may have a barrier. In r²SCAN+rVV10 this path's own products lie 1.8 eV above the saddle. Its path's highest saddle is another motion's."}, {"member": "BCl₃", "note": "F* + BCl₃ → Cl* + BFCl₂. B goes to a terminal F of the same Hf atom. Another pose relaxed to a reacted state, so there may be an easier way. Its own record lists a doubt.", "r²SCAN+rVV10": -0.42, "HSE06-D3(BJ)": -0.31, "rev-vdW-DF2": -0.21, "RPBE": 0.66, "ωB97M-V": -0.38}, {"member": "CCl₄", "note": "F* + CCl₄ → Cl* + CFCl₃. C goes to a terminal F of the same Hf atom. On its way CCl₃ is held as a cation, with a Bader charge of +0.8. Its own record lists a doubt. Its saddle is very loose, or another motion's.", "r²SCAN+rVV10": -0.01, "HSE06-D3(BJ)": 0.26, "rev-vdW-DF2": 0.2, "RPBE": 1.15, "ωB97M-V": 0.24}, {"member": "HCl", "note": "F* + HCl → Cl* + HF. H goes to a terminal F of the same Hf atom. In r²SCAN+rVV10 this path's own products lie 0.5 eV above the saddle. Its own record lists a doubt.", "r²SCAN+rVV10": -0.33, "HSE06-D3(BJ)": -0.21, "rev-vdW-DF2": -0.18, "RPBE": 0.34, "ωB97M-V": -0.17}, {"member": "SOCl₂", "note": "F* + SOCl₂ → Cl* + SOFCl. S goes to a terminal F of the same Hf atom. In r²SCAN+rVV10 this path's own products lie 0.3 eV above the saddle. Its own record lists a doubt.", "r²SCAN+rVV10": -0.21, "HSE06-D3(BJ)": 0.01, "rev-vdW-DF2": 0.0, "RPBE": 1.11, "ωB97M-V": -0.23}, {"member": "SiCl(CH₃)₃", "note": "F* + SiCl(CH₃)₃ → Cl* + SiF(CH₃)₃. Si goes to a terminal F of the same Hf atom. Its own record lists a doubt.", "r²SCAN+rVV10": -0.23, "HSE06-D3(BJ)": -0.2, "rev-vdW-DF2": -0.09, "RPBE": 0.84, "ωB97M-V": -0.23}, {"member": "SiCl₂(CH₃)₂", "note": "F* + SiCl₂(CH₃)₂ → Cl* + SiFCl(CH₃)₂. Si goes to a terminal F of the same Hf atom. Its own record lists a doubt.", "r²SCAN+rVV10": -0.14, "HSE06-D3(BJ)": -0.13, "rev-vdW-DF2": 0.0, "RPBE": 0.95, "ωB97M-V": -0.13}, {"member": "SiCl₃(CH₃)", "note": "F* + SiCl₃(CH₃) → Cl* + SiFCl₂(CH₃). Si goes to a terminal F of the same Hf atom. Its own record lists a doubt.", "r²SCAN+rVV10": -0.04, "HSE06-D3(BJ)": -0.02, "rev-vdW-DF2": 0.12, "RPBE": 1.07, "ωB97M-V": -0.01}, {"member": "SiCl₄", "note": "F* + SiCl₄ → Cl* + SiFCl₃. Si goes to a terminal F of the same Hf atom. Its own record lists a doubt.", "r²SCAN+rVV10": 0.09, "HSE06-D3(BJ)": 0.15, "rev-vdW-DF2": 0.31, "RPBE": 1.35, "ωB97M-V": 0.13}, {"member": "SiHCl(CH₃)₂", "note": "F* + SiHCl(CH₃)₂ → Cl* + SiHF(CH₃)₂. Si goes to a terminal F of the same Hf atom. Its own record lists a doubt.", "r²SCAN+rVV10": -0.26, "HSE06-D3(BJ)": -0.24, "rev-vdW-DF2": -0.12, "RPBE": 0.75, "ωB97M-V": -0.24}, {"member": "SnCl₄", "note": "F* + SnCl₄ → Cl* + SnFCl₃. Sn goes to a terminal F of the same Hf atom. The Sn–F bond is already made at the path's start, and its forming may have a barrier. In r²SCAN+rVV10 this path's own products lie 1.0 eV above the saddle. Its own record lists a doubt.", "r²SCAN+rVV10": -0.51, "HSE06-D3(BJ)": -0.43, "rev-vdW-DF2": -0.2, "ωB97M-V": -0.5}, {"member": "TiCl₄", "note": "F* + TiCl₄ → Cl* + TiFCl₃. Ti goes to a terminal F of the same Hf atom. The Ti–F bond is already made at the path's start, and its forming may have a barrier. In r²SCAN+rVV10 this path's own products lie 0.7 eV above the saddle. Its own record lists a doubt.", "r²SCAN+rVV10": -0.76, "HSE06-D3(BJ)": -0.77, "rev-vdW-DF2": -0.5, "RPBE": 0.38, "ωB97M-V": -0.78}]}, {"quantity": "the reaction energy, in eV", "methods_and_checks": ["A model of a step in thermal atomic layer etching. Materials and reagents are varied systematically, so this pair needn't be a known or workable etch. A star marks what is bound to the surface. Each gas is the one written molecule, though some would condense or form dimers, as those of Al and Ga do strongly. Plane-wave PAW DFT on slabs in the DFT code, with no zero-point terms. A learned potential proposed the structures, r²SCAN+rVV10 converged them, and any other method is a single point on those. This sort missed our check against the temperatures at which chlorosilanes begin to exchange Cl for F on fluoride powders, which tests only an order. Over 14 cases, the path's highest point over the free reagent in r²SCAN+rVV10 put 16 of 22 like pairs (73%) in the measured order, where the mark was 75% and chance gives 50%. No other reagent or sort of surface was tested. Si(CH₃)₄, which doesn't react, lay above SiCl₄ on 5 of the 5 fluorides that have both values, where the mark was 5 of 6. No single step's measured barrier was found. RPBE has no dispersion term, so can put a state that dispersion binds, as it does a large adsorbed molecule, far too high. The methods' agreement is therefore also counted without it. A search with twice the effort and another seed led DFT to a highest saddle or a product over 0.1 eV lower in 8 of 28 repeated cases (by up to 1.19 eV), and to another sort of outcome in 3. On bare oxides alone, it found a lower one in 4 of 7. "], "members": [{"member": "AlCl(CH₃)₂", "note": "F* + AlCl(CH₃)₂ → Cl* + AlF(CH₃)₂. Its own record lists a doubt.", "r²SCAN+rVV10": -0.03, "HSE06-D3(BJ)": -0.04, "rev-vdW-DF2": -0.03, "RPBE": 0.12, "ωB97M-V": -0.04}, {"member": "AlCl₂(CH₃)", "note": "F* + AlCl₂(CH₃) → Cl* + AlFCl(CH₃). Its own record lists a doubt.", "r²SCAN+rVV10": -0.06, "HSE06-D3(BJ)": -0.07, "rev-vdW-DF2": -0.05, "RPBE": 0.1, "ωB97M-V": -0.06}, {"member": "BCl₃", "note": "F* + BCl₃ → Cl* + BFCl₂. Its own record lists a doubt.", "r²SCAN+rVV10": -0.42, "HSE06-D3(BJ)": -0.44, "rev-vdW-DF2": -0.34, "RPBE": -0.21, "ωB97M-V": -0.44}, {"member": "CCl₄", "note": "F* + CCl₄ → Cl* + CFCl₃. Its own record lists a doubt.", "r²SCAN+rVV10": -0.08, "HSE06-D3(BJ)": -0.08, "rev-vdW-DF2": 0.05, "RPBE": 0.11, "ωB97M-V": -0.04}, {"member": "HCl", "note": "F* + HCl → Cl* + HF. Its own record lists a doubt.", "r²SCAN+rVV10": 0.19, "HSE06-D3(BJ)": 0.1, "rev-vdW-DF2": 0.21, "RPBE": 0.33, "ωB97M-V": 0.17}, {"member": "SOCl₂", "note": "F* + SOCl₂ → Cl* + SOFCl. Its own record lists a doubt.", "r²SCAN+rVV10": 0.13, "HSE06-D3(BJ)": 0.08, "rev-vdW-DF2": 0.23, "RPBE": 0.35, "ωB97M-V": 0.02}, {"member": "SiCl(CH₃)₃", "note": "F* + SiCl(CH₃)₃ → Cl* + SiF(CH₃)₃. Its own record lists a doubt.", "r²SCAN+rVV10": -0.21, "HSE06-D3(BJ)": -0.2, "rev-vdW-DF2": -0.14, "RPBE": -0.01, "ωB97M-V": -0.21}, {"member": "SiCl₂(CH₃)₂", "note": "F* + SiCl₂(CH₃)₂ → Cl* + SiFCl(CH₃)₂. Its own record lists a doubt.", "r²SCAN+rVV10": -0.29, "HSE06-D3(BJ)": -0.27, "rev-vdW-DF2": -0.21, "RPBE": -0.07, "ωB97M-V": -0.28}, {"member": "SiCl₃(CH₃)", "note": "F* + SiCl₃(CH₃) → Cl* + SiFCl₂(CH₃). Its own record lists a doubt.", "r²SCAN+rVV10": -0.34, "HSE06-D3(BJ)": -0.32, "rev-vdW-DF2": -0.25, "RPBE": -0.12, "ωB97M-V": -0.33}, {"member": "SiCl₄", "note": "F* + SiCl₄ → Cl* + SiFCl₃. Its own record lists a doubt.", "r²SCAN+rVV10": -0.36, "HSE06-D3(BJ)": -0.33, "rev-vdW-DF2": -0.26, "RPBE": -0.13, "ωB97M-V": -0.35}, {"member": "SiHCl(CH₃)₂", "note": "F* + SiHCl(CH₃)₂ → Cl* + SiHF(CH₃)₂. Its own record lists a doubt.", "r²SCAN+rVV10": -0.21, "HSE06-D3(BJ)": -0.2, "rev-vdW-DF2": -0.15, "RPBE": 0.0, "ωB97M-V": -0.21}, {"member": "SnCl₄", "note": "F* + SnCl₄ → Cl* + SnFCl₃. Its own record lists a doubt.", "r²SCAN+rVV10": 0.51, "HSE06-D3(BJ)": 0.53, "rev-vdW-DF2": 0.55, "RPBE": 0.63, "ωB97M-V": 0.53}, {"member": "TiCl₄", "note": "F* + TiCl₄ → Cl* + TiFCl₃. Its own record lists a doubt.", "r²SCAN+rVV10": -0.03, "HSE06-D3(BJ)": -0.04, "rev-vdW-DF2": 0.01, "RPBE": 0.08, "ωB97M-V": -0.07}], "agreement": {"margin": 0.03, "all methods but RPBE": {"on_each_member's_sign": {"agree": 9, "disagree": 1, "too_close_to_tell": 3}, "on_each_pair's_order": {"agree": 69, "disagree": 2, "too_close_to_tell": 7}}, "all methods": {"on_each_member's_sign": {"agree": 6, "disagree": 4, "too_close_to_tell": 3}, "on_each_pair's_order": {"agree": 69, "disagree": 3, "too_close_to_tell": 6}}, "HSE06-D3(BJ) against r²SCAN+rVV10": {"on_each_member's_sign": {"agree": 11, "disagree": 0, "too_close_to_tell": 2}, "on_each_pair's_order": {"agree": 71, "disagree": 0, "too_close_to_tell": 7}, "mean_difference": -0.00615, "mean_absolute_difference_as_percent_of_the_mean_size": 10.5, "mean_absolute_difference_in_changes_between_members_as_percent_of_their_mean_size": 12.0}, "rev-vdW-DF2 against r²SCAN+rVV10": {"on_each_member's_sign": {"agree": 10, "disagree": 1, "too_close_to_tell": 2}, "on_each_pair's_order": {"agree": 69, "disagree": 2, "too_close_to_tell": 7}, "mean_difference": 0.0631, "mean_absolute_difference_as_percent_of_the_mean_size": 28.7, "mean_absolute_difference_in_changes_between_members_as_percent_of_their_mean_size": 15.7}, "ωB97M-V against r²SCAN+rVV10": {"on_each_member's_sign": {"agree": 10, "disagree": 0, "too_close_to_tell": 3}, "on_each_pair's_order": {"agree": 70, "disagree": 0, "too_close_to_tell": 8}, "mean_difference": -0.00846, "mean_absolute_difference_as_percent_of_the_mean_size": 10.1, "mean_absolute_difference_in_changes_between_members_as_percent_of_their_mean_size": 12.6}, "RPBE against r²SCAN+rVV10": {"on_each_member's_sign": {"agree": 7, "disagree": 2, "too_close_to_tell": 4}, "on_each_pair's_order": {"agree": 69, "disagree": 0, "too_close_to_tell": 9}, "mean_difference": 0.183, "mean_absolute_difference_as_percent_of_the_mean_size": 83.2, "mean_absolute_difference_in_changes_between_members_as_percent_of_their_mean_size": 16.3}}}, {"quantity": "the adsorption energy, in eV", "methods_and_checks": ["A model of a step in thermal atomic layer etching. Materials and reagents are varied systematically, so this pair needn't be a known or workable etch. A star marks what is bound to the surface. Each gas is the one written molecule, though some would condense or form dimers, as those of Al and Ga do strongly. Plane-wave PAW DFT on slabs in the DFT code, with no zero-point terms. A learned potential proposed the structures, r²SCAN+rVV10 converged them, and any other method is a single point on those. This sort missed our check against the temperatures at which chlorosilanes begin to exchange Cl for F on fluoride powders, which tests only an order. Over 14 cases, the path's highest point over the free reagent in r²SCAN+rVV10 put 16 of 22 like pairs (73%) in the measured order, where the mark was 75% and chance gives 50%. No other reagent or sort of surface was tested. Si(CH₃)₄, which doesn't react, lay above SiCl₄ on 5 of the 5 fluorides that have both values, where the mark was 5 of 6. No single step's measured barrier was found. RPBE has no dispersion term, so can put a state that dispersion binds, as it does a large adsorbed molecule, far too high. The methods' agreement is therefore also counted without it. A search with twice the effort and another seed led DFT to a highest saddle or a product over 0.1 eV lower in 8 of 28 repeated cases (by up to 1.19 eV), and to another sort of outcome in 3. On bare oxides alone, it found a lower one in 4 of 7. "], "members": [{"member": "AlCl₂(CH₃)", "note": "F* + AlCl₂(CH₃) → Cl* + AlFCl(CH₃). The gas is bound as an adduct, by its Al to the surface's F. A ligand has all but passed to the surface. Its own record lists a doubt.", "r²SCAN+rVV10": -1.87, "HSE06-D3(BJ)": -1.85, "rev-vdW-DF2": -1.56, "RPBE": -0.68, "ωB97M-V": -1.86}, {"member": "BCl₃", "note": "F* + BCl₃ → Cl* + BFCl₂. The gas is bound as an adduct, by its B to the surface's F. A ligand has all but passed to the surface. Its own record lists a doubt.", "r²SCAN+rVV10": -0.68, "HSE06-D3(BJ)": -0.61, "rev-vdW-DF2": -0.43, "RPBE": 0.47, "ωB97M-V": -0.65}, {"member": "CCl₄", "note": "F* + CCl₄ → Cl* + CFCl₃. Its own record lists a doubt.", "r²SCAN+rVV10": -0.49, "HSE06-D3(BJ)": -0.45, "rev-vdW-DF2": -0.34, "RPBE": 0.41, "ωB97M-V": -0.49}, {"member": "HCl", "note": "F* + HCl → Cl* + HF. Its own record lists a doubt. ", "r²SCAN+rVV10": -0.55, "HSE06-D3(BJ)": -0.45, "rev-vdW-DF2": -0.38, "RPBE": 0.18, "ωB97M-V": -0.51}, {"member": "SOCl₂", "note": "F* + SOCl₂ → Cl* + SOFCl. Its own record lists a doubt.", "r²SCAN+rVV10": -0.95, "HSE06-D3(BJ)": -0.99, "rev-vdW-DF2": -0.78, "RPBE": -0.08, "ωB97M-V": -1.06}, {"member": "SiCl(CH₃)₃", "note": "F* + SiCl(CH₃)₃ → Cl* + SiF(CH₃)₃. Its own record lists a doubt.", "r²SCAN+rVV10": -0.85, "HSE06-D3(BJ)": -0.84, "rev-vdW-DF2": -0.7, "RPBE": 0.07, "ωB97M-V": -0.82}, {"member": "SiCl₂(CH₃)₂", "note": "F* + SiCl₂(CH₃)₂ → Cl* + SiFCl(CH₃)₂. Its own record lists a doubt.", "r²SCAN+rVV10": -0.78, "HSE06-D3(BJ)": -0.8, "rev-vdW-DF2": -0.65, "RPBE": 0.05, "ωB97M-V": -0.76}, {"member": "SiCl₃(CH₃)", "note": "F* + SiCl₃(CH₃) → Cl* + SiFCl₂(CH₃). Its own record lists a doubt.", "r²SCAN+rVV10": -0.65, "HSE06-D3(BJ)": -0.63, "rev-vdW-DF2": -0.47, "RPBE": 0.3, "ωB97M-V": -0.63}, {"member": "SiCl₄", "note": "F* + SiCl₄ → Cl* + SiFCl₃. Its own record lists a doubt.", "r²SCAN+rVV10": -0.52, "HSE06-D3(BJ)": -0.57, "rev-vdW-DF2": -0.4, "RPBE": 0.32, "ωB97M-V": -0.54}, {"member": "SiHCl(CH₃)₂", "note": "F* + SiHCl(CH₃)₂ → Cl* + SiHF(CH₃)₂. Its own record lists a doubt.", "r²SCAN+rVV10": -0.88, "HSE06-D3(BJ)": -0.84, "rev-vdW-DF2": -0.69, "RPBE": 0.17, "ωB97M-V": -0.88}, {"member": "SnCl₄", "note": "F* + SnCl₄ → Cl* + SnFCl₃. Its own record lists a doubt.", "r²SCAN+rVV10": -0.87, "HSE06-D3(BJ)": -0.75, "rev-vdW-DF2": -0.53, "RPBE": 0.7, "ωB97M-V": -0.86}, {"member": "TiCl₄", "note": "F* + TiCl₄ → Cl* + TiFCl₃. The gas is bound as an adduct, by its Ti to the surface's F. Its own record lists a doubt.", "r²SCAN+rVV10": -0.92, "HSE06-D3(BJ)": -0.87, "rev-vdW-DF2": -0.58, "RPBE": 0.54, "ωB97M-V": -0.89}], "agreement": {"margin": 0.03, "all methods but RPBE": {"on_each_member's_sign": {"agree": 12, "disagree": 0}, "on_each_pair's_order": {"agree": 52, "disagree": 5, "too_close_to_tell": 9}}, "all methods": {"on_each_member's_sign": {"agree": 2, "disagree": 10}, "on_each_pair's_order": {"agree": 35, "disagree": 22, "too_close_to_tell": 9}}, "HSE06-D3(BJ) against r²SCAN+rVV10": {"on_each_member's_sign": {"agree": 12, "disagree": 0}, "on_each_pair's_order": {"agree": 55, "disagree": 1, "too_close_to_tell": 10}, "mean_difference": 0.03, "mean_absolute_difference_as_percent_of_the_mean_size": 5.8, "mean_absolute_difference_in_changes_between_members_as_percent_of_their_mean_size": 17.2}, "rev-vdW-DF2 against r²SCAN+rVV10": {"on_each_member's_sign": {"agree": 12, "disagree": 0}, "on_each_pair's_order": {"agree": 54, "disagree": 4, "too_close_to_tell": 8}, "mean_difference": 0.208, "mean_absolute_difference_as_percent_of_the_mean_size": 25.0, "mean_absolute_difference_in_changes_between_members_as_percent_of_their_mean_size": 25.6}, "ωB97M-V against r²SCAN+rVV10": {"on_each_member's_sign": {"agree": 12, "disagree": 0}, "on_each_pair's_order": {"agree": 56, "disagree": 0, "too_close_to_tell": 10}, "mean_difference": 0.005, "mean_absolute_difference_as_percent_of_the_mean_size": 3.2, "mean_absolute_difference_in_changes_between_members_as_percent_of_their_mean_size": 10.7}, "RPBE against r²SCAN+rVV10": {"on_each_member's_sign": {"agree": 2, "disagree": 10}, "on_each_pair's_order": {"agree": 37, "disagree": 19, "too_close_to_tell": 10}, "mean_difference": 1.04, "mean_absolute_difference_as_percent_of_the_mean_size": 124.5, "mean_absolute_difference_in_changes_between_members_as_percent_of_their_mean_size": 82.1}}}]}